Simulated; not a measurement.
{"formula": "Na3PaCl7", "space_group": "Cm", "property": "relaxed structure and formation energy", "method": {"name": "r²SCAN+rVV10", "program": "dft", "known_error": "On compounds of Pa to Cm in our tests, with or without rVV10, it missed over 50 measured formation enthalpies by 0.07 to 0.08 eV per atom and 147 volumes by 2.2% on average. Its competing phases and elements may have used any of our builds. Put on one zero, their energies agreed within 0.13 meV per atom in nine of ten, but about one magnetic run in fifty ended in another state."}, "notes": ["The values with spin–orbit coupling rest on a further run, with no atom moved and the spins started along c. All the others leave it out. With Pa to Cm we haven't tested the coupling's effect on the formation energy against measurement, and it can differ much between functionals and between programs.", "The hull is built from a list of measured and predicted phases of these elements, in the same method. Most of those were relaxed by a learned potential and then loosely by DFT, which in a few left the potential's cell as it was.", "In our tests the cohesive energies of Th to Cm missed by up to 1 eV per atom.", "A label such as Na1 counts that element's sites, in the structure's order.", "The formation energy is relative to bcc Na, tetragonal Pa and Cl₂ molecules.", "Our list of phases has no other structure of this formula, so none was compared.", "Few compounds of Pa have been made, so a missing competing phase is likelier than usual.", "A partly filled 5f shell has several states in r²SCAN, and a calculation can end in one that is up to 0.1 eV per atom above the lowest, with another gap and another ranking of the magnetic orders.", "The moments on protactinium are the spins alone, without the orbital moment, which opposes the spin and is usually as large or larger. The real moments on protactinium, and their order, may be quite different, or they may vanish.", "Protactinium has no stable isotope, so this crystal is radioactive.", "With spin–orbit coupling a gap in r²SCAN+rVV10 is usually too narrow, so it needn't be nearer the real one than the gap without.", "r²SCAN+rVV10 can choose the wrong magnetic order, or give one to a crystal that really has none."], "caution": "Some of these results are doubtful; see the notes after them.", "values": {"formation_energy_eV_per_atom": -2.181, "energy_above_hull_meV_per_atom": 36, "cohesive_energy_eV_per_atom": 3.95, "band_gap_eV": 1.11, "gap_is_direct": true, "least_direct_gap_eV": 1.11, "density_g_per_cm3": 3.21, "volume_Å3_per_atom": 25.78, "magnetic_order": "ferromagnetic", "kind_of_order_is_decided_in_this_method": false, "net_moment_μB_per_formula_unit": 1.0, "formation_energy_with_spin_orbit_eV_per_atom": -2.179, "band_gap_with_spin_orbit_eV": 0.89, "dimensions_of_bonding": 3, "is_polar": true, "nearest_neighbours_Å": {"Pa–Cl": 2.65, "Na–Cl": 2.7}, "neighbours": {"Na1": "5 Cl at 2.70 to 2.80 Å", "Na2": "7 Cl (6 at 2.81 to 2.88 and 1 at 3.41 Å)", "Pa": "7 Cl at 2.65 to 2.85 Å [distorted PaCl₇ pentagonal bipyramid]", "Cl1": "3 Na (1 at 2.72 and 2 at 2.81 Å) and 1 Pa at 2.85 Å", "Cl2": "1 Pa at 2.65 Å and 3 Na (1 at 2.71 and 2 at 3.41 Å)", "Cl3 and Cl5": "1 Pa at 2.66 to 2.77 Å and 3 Na at 2.70 to 2.88 Å", "Cl4": "1 Pa at 2.71 Å and 2 Na at 2.83 and 2.87 Å"}, "lowest_mixture_of_other_formulas": [{"formula": "Na2PaCl6", "space_group": "P4_2/mnm", "share_of_atoms": 0.818, "formation_energy_eV_per_atom": -2.232, "structure_is_from": "OQMD"}, {"formula": "NaCl", "space_group": "Fm-3m", "share_of_atoms": 0.182, "formation_energy_eV_per_atom": -2.147, "structure_is_from": "the Materials Project"}], "energy_above_that_mixture_meV_per_atom": 36}, "structure": {"cell": {"a": 8.557, "b": 10.499, "c": 6.945, "beta": 114.64}, "sites": [["Na", "2a", 0, 0, 0], ["Na", "4b", 0.0669, 0.2537, 0.6012], ["Pa", "2a", 0.4966, 0, 0.0598], ["Cl", "2a", 0.1576, 0, 0.7309], ["Cl", "2a", 0.327, 0, 0.303], ["Cl", "2a", 0.6535, 0, 0.7997], ["Cl", "4b", 0.2287, 0.3414, 0.3448], ["Cl", "4b", 0.418, 0.2437, 0.8957]], "relaxed_in": "r²SCAN+rVV10", "before_relaxation": {"source": "a calculated one from the Alexandria database", "space_group": "Cm", "cell": {"a": 9.212, "b": 10.466, "c": 7.471, "beta": 119.79}, "sites": [["Na", "2a", 0, 0, 0], ["Na", "4b", 0.0521, 0.2631, 0.6234], ["Pa", "2a", 0.4865, 0, 0.0793], ["Cl", "2a", 0.1459, 0, 0.7566], ["Cl", "2a", 0.334, 0, 0.3062], ["Cl", "2a", 0.6607, 0, 0.8769], ["Cl", "4b", 0.1999, 0.3374, 0.3718], ["Cl", "4b", 0.4116, 0.2398, 0.8948]]}}, "notes_on_the_results": {"notes": ["DFT reaches this structure both by itself and after a learned potential has taken the relaxation's first steps. No distortion of lower symmetry was looked for, except any that an order of spins or orbitals brings, so the crystal may be unstable against one.", "The lowest orders that were compared lie within 1 meV per magnetic atom of each other, so in this method the crystal would order only below about 10 K, if at all, unless other pairs of spins couple more strongly.", "The crystal's relaxation moved far from the starting structure.", "Through its 5 Cl, Na1 shares edges with 4 Na and 1 Pa, and corners with 2 Na (Na–Cl–Na 130°) and 3 Pa. Through its 7 Cl, Na2 shares edges with 5 Na and 3 Pa, and corners with 2 Na and 1 Pa. Through its 7 Cl, Pa shares edges with 7 Na, and corners with 5 Na.", "The magnetic order is undecided, since the lowest states are too close to rank with confidence.", "The band gap is direct, at the zone-boundary point k = (1, 0, −0.5). Both edges of the gap belong to the majority spin. The valence bands are as high at the zone-boundary point k = (0.5, 0.5, −0.5), to within 0.01 eV. r²SCAN puts the filled 5f levels of protactinium too high and the empty ones too low, so the real gap may be much wider than r²SCAN's, as it was by 1.5 to 2 eV in our tests of three dioxides. Here k is in the reciprocal axes of the conventional cell."]}, "run_times": {"relaxation_and_ground_state": ["The learned potential PET-MAD, first guess at the structure, which DFT may not use (11 atoms): 17 s on 4 vCPUs (AMD EPYC).", "r²SCAN+rVV10 single point, 12 runs: from 14 s (11 atoms, 3×3×3 k-mesh, light settings) to 36 s (22 atoms, 12 k-points, spin-polarised, light settings) on 4 vCPUs (Intel Xeon), summing to 5.1 min.", "r²SCAN+rVV10 single point, 11 runs (spin-polarised): from 10 s (22 atoms, 18 k-points, light settings) to 43 s (22 atoms, 72 k-points) on 16 vCPUs (Intel Xeon), summing to 3.4 min.", "r²SCAN+rVV10 relaxation, 5 runs (spin-polarised): from 12 s (11 atoms, 3×3×3 k-mesh, 2 steps) to 42 s (22 atoms, 20 k-points, 8 steps) on 16 vCPUs (Intel Xeon), summing to 1.9 min.", "r²SCAN+rVV10 single point with band energies, 3 runs (11 atoms, spin-polarised): from 17 s (3×3×3 k-mesh, bands at 16 k-points) to 45 s (144 k-points, bands at 65 k-points) on 16 vCPUs (Intel Xeon), summing to 1.7 min.", "r²SCAN+rVV10+SOC single point with band energies, 2 runs (11 atoms, 3×3×3 k-mesh): 29 s (with a search for the band edges over many further k-points) and 34 s (bands at 16 k-points) on 16 vCPUs (Intel Xeon).", "Together these used 2.5 vCPU-hours."]}}